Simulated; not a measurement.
{"formula": "Na3Sc3SnO8", "space_group": "R-3m", "property": "refractive index and optical absorption", "method": {"name": "r²SCAN by independent particles, moved to HSE06's gap, without excitons, local fields, phonons or spin–orbit coupling", "program": "dft", "known_error": "In our tests on 54 crystals with direct gaps over 1.2 eV, it missed the refractive index measured below the gap by 3% on average, while Abbe numbers were about a quarter too high, and absorption near the edge was often only half the measured."}, "notes": ["The remaining notes are on the crystal's structure and ground state.", "The gap in r²SCAN is typically 20 to 30% too narrow, by our tests."], "structure": {"cell": {"a": 6.317, "c": 16.408}, "sites": [["Na", "9d", 0.5, 0, 0.5], ["Sc", "9e", 0.5, 0, 0], ["Sn", "3a", 0, 0, 0], ["O", "6c", 0, 0, 0.2675], ["O", "18h", 0.1619, 0.8381, 0.0661]], "relaxed_in": "r²SCAN", "starting_structure": "a calculated one from the Alexandria database"}, "values": {"refractive_index_at_long_wavelengths": 1.82, "electronic_permittivity": 3.32, "refractive_index_at_589_nm": 1.85, "refractive_index_at_589_nm_by_polarisation": {"across c": 1.9, "along c": 1.76}, "birefringence_at_long_wavelengths": 0.125, "birefringence_at_589_nm": 0.134, "abbe_number": 39, "onset_of_direct_absorption_at_1_per_μm_eV": 5.21, "onset_above_band_gap_eV": 0.17, "onset_of_direct_absorption_at_10_per_μm_eV": 6.29, "direct_absorption_at_589_nm_per_μm": 0, "efficiency_of_an_ideal_solar_cell_0.5_μm_thick_by_direct_absorption_percent": 0.0}, "ground_state": {"method": "r²SCAN", "program": "dft", "energy_above_hull_meV_per_atom": 49, "magnetic_order": "none"}, "notes_on_the_results": {"notes": ["Every transition is moved up by 1.10 eV, which makes the least direct gap 5.15 eV, as in HSE06. The band gap in HSE06 is 5.04 eV, and without phonons nothing is absorbed between the two.", "The transition across r²SCAN's least direct gap, at Γ, is allowed: its Kane energy 2|p|²/m is 1.47 eV, as a mean over polarisations (2.2 across c and 0.00 along c). That is summed over the 2 transitions within about 0.03 eV of the lowest.", "Some polarisation reaches 1 per μm at 5.18 eV, and at 5.39 eV all of them do, a spread of 0.20 eV. By axis, it is first reached at 5.18 eV across c and 5.39 eV along c.", "Up to 12 eV, the mean ε₂, smoothed by 0.1 eV, has peaks of 4.0 at 6.9 eV and 6.7 at 9.8 eV.", "The onsets share the error of HSE06's gap. In our tests on crystals other than halides to which it gave 4 to 6 eV, HSE06 missed 14 measured band gaps by 0.4 eV on average, nearly always too narrow, and 28 edges of absorption by as much, either way."]}, "run_times": {"this_property": ["HSE06 single point with band energies (15 atoms, 3×3×3 k-mesh, bands at 4 k-points): 17 s on 16 vCPUs (Intel Xeon).", "r²SCAN single point with independent-particle optics (15 atoms, 108 k-points, 119 bands, k·p interpolation between the k-points): 68 s on 4 vCPUs (Intel Xeon).", "r²SCAN single point with independent-particle optics (15 atoms, 108 k-points, 1 k-point for the optics, 41 empty bands): 18 s on 4 vCPUs (Intel Xeon).", "Together these used 10 vCPU-minutes."]}}